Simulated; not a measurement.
{"formula": "Ti4FeIr", "space_group": "P4/mmm", "property": "optical response and colour of a metal", "method": {"name": "r²SCAN", "program": "dft", "known_error": "In our tests on 21 metals, its reflectance near 633 nm missed the measured one by 4 percentage points in the median, but by 19 to 28 in copper, TiN and AuAl₂, and in an earlier test by 38 in VN."}, "notes": ["The spectrum is that of independent particles, without local fields or spin–orbit coupling. The free electrons' damping isn't calculated, but taken as 0.1 eV. The transitions between bands are smeared by 0.1 eV, and their lifetimes, which would smooth peaks and dips, are left out.", "A reflectance is a flat surface's at normal incidence, and the colour is that of its mirror reflection in daylight. They and ε are means over polarisations. The film is free-standing and has that mean ε, and the sunlight is AM1.5G. The sphere is far smaller than the wavelength, and a value for a range is a mean over photon energy.", "These are the figures of the magnetic order that is given, and can change much with that order. The plasma energy and colour can be far off if the moments are false.", "The lowest plasmon is taken as the first energy at which ε₁ rises through zero with an ε₂ under 2, or under 5 if that zero is sharp. The strongest peak of energy loss can lie far higher. Over 8 eV ε₁ often grazes zero, so the plasmon can be many eV wide, and another zero could have counted. Its energy hasn't been tested against measurement.", "The remaining notes are on the crystal's structure and ground state.", "r²SCAN puts the magnetic metals Cr, Fe and Co too low in energy beside many of their compounds, so one that has been made can seem unstable, most of all where that element is among its competing phases."], "caution": "The crystal's structure or ground state is in some doubt; see the notes after the results.", "structure": {"cell": {"a": 3.026, "c": 9.652}, "sites": [["Ti", "2g", 0, 0, 0.3347], ["Ti", "2h", 0.5, 0.5, 0.1493], ["Fe", "1a", 0, 0, 0], ["Ir", "1d", 0.5, 0.5, 0.5]], "relaxed_in": "r²SCAN", "starting_structure": "a calculated one from the Alexandria database"}, "values": {"unscreened_plasma_energy_of_free_electrons_eV": 3.73, "least_unscreened_plasma_energy_over_polarisations_eV": 2.87, "polarisation_of_plasmon_and_onset": "across c", "lowest_plasmon_eV": 10.57, "interband_onset_eV": null, "reflectance_percent": {"450 nm": 57, "550 nm": 60, "633 nm": 60, "650 nm": 59}, "permittivity_at_633_nm": {"ε1": 6.0, "ε2": 34}, "interband_ε2": {"0.5 eV": 61, "0.75 eV": 33, "1 eV": 27, "1.25 eV": 29, "1.5 eV": 29, "2 eV": 33, "3 eV": 21, "5 eV": 11}, "colour_CIELAB": {"L*": 81, "a*": -1, "b*": 3, "C*": 3}, "sunlight_absorbed_by_an_opaque_piece_percent": 42, "daylight_through_a_10_nm_film_percent": 14, "width_of_hyperbolic_range_eV": 0.0, "absorption_of_a_small_sphere_in_water_um2_per_um3": {"400 to 700 nm": 9.9, "700 to 1350 nm": 3.6}, "mean_interband_ε2_from_800_to_2500_nm": 32}, "ground_state": {"method": "r²SCAN", "program": "dft", "energy_above_hull_meV_per_atom": 63, "magnetic_order": "ferromagnetic", "kind_of_order_is_decided_in_this_method": false}, "notes_on_the_results": {"notes": ["The free electrons' plasma energy is 3.73 eV (4.1 across c and 2.9 along c). The plasmon is given for light polarised across c, where the crystal conducts best. That polarisation's ε₁ first rises through zero at 0.87 eV, but with an ε₂ of 32 that is too damped to count as a plasmon. The lowest zero that is sharp, or has little loss, is the plasmon at 10.57 eV.", "Up to 8 eV, the mean ε₂ of the transitions between bands has a local peak of 36 at 1.8 eV. For light polarised across c, the ε₂ of the transitions between bands is already over 1 at 0.3 eV, the lowest energy that is looked at, so no onset is given. A clear window, in which it stays under 1 just above the plasmon, is looked for only where the plasmon lies under 5 eV.", "At 633 nm, depending on the polarisation, it reflects 62% across c and 54% along c, a contrast of 8 points.", "The absorption of a small sphere of it in water has no strong, clear peak between 0.5 and 5 eV, but rises to 41 μm² per μm³ by 5 eV. The sphere's plasmon needs ε₁ near −3.5 and a small ε₂.", "From 2.07 eV to 2.75 eV, ε₁ is negative for one polarisation and positive for another, and that is the widest of several such stretches. But to count as hyperbolic it has to be larger in size than ε₂ in both, and no such range is 0.05 eV wide. Within that stretch it comes nearest at 2.36 eV, where ε is −4.2 + 27i across c and 6.7 + 30i along c.", "The remaining notes are on the crystal's structure and ground state.", "The magnetic order is undecided, since the lowest states are too close to rank with confidence. DFT often gives a metal weak moments that the real one lacks, so this one's may not be real."]}, "run_times": {"this_property": ["r²SCAN single point with independent-particle optics (6 atoms, 972 k-points, 100 bands, k·p interpolation between the k-points, spin-polarised): 2.4 min on 4 vCPUs (AMD EPYC)."]}}